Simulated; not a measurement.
{"formula": "K3PaTi2Te6", "space_group": "C2/m", "property": "magnetic ground state among collinear orders", "method": {"name": "r²SCAN+rVV10", "program": "dft", "known_error": "On compounds of Ce, Yb and the actinides in our tests, it told rightly whether a magnet has a net moment or is an antiferromagnet in 29 of 41, and gave moments to 30 of 43 that have no magnetic order. Its competing phases and elements may have used any of our builds. Put on one zero, their energies agreed within 0.13 meV per atom in nine of ten, but about one magnetic run in fifty ended in another state."}, "notes": ["The moments are spins alone, and a site's is that within a sphere whose radius is about 0.4 of its atom's shortest bond.", "A label such as Te1 counts that element's sites, in the structure's order.", "The values with spin–orbit coupling rest on a further run, with no atom moved and the spins started along c. All the others leave it out.", "The polarisation is averaged over about 0.1 eV.", "Few compounds of Pa have been made, so a missing competing phase is likelier than usual.", "A partly filled 5f shell has several states in r²SCAN, and a calculation can end in one that is up to 0.1 eV per atom above the lowest, with another gap and another ranking of the magnetic orders. In our tests, r²SCAN's volumes for metals with moments on uranium, plutonium or americium ran from 6% too small to 15% too large.", "The ground state's two gaps alone don't show whether spin–orbit coupling has inverted the bands.", "r²SCAN+rVV10 can give a metal moments that are too large, or that the real one lacks, and can choose the wrong order."], "caution": "Some of these results are doubtful; see the notes after them.", "structure": {"cell": {"a": 7.39, "b": 12.805, "c": 8.499, "beta": 107.06}, "sites": [["K", "2a", 0, 0, 0], ["K", "4g", 0, 0.336, 0], ["Pa", "2d", 0, 0.5, 0.5], ["Ti", "4h", 0, 0.1591, 0.5], ["Te", "4i", 0.2207, 0, 0.7059], ["Te", "8j", 0.2399, 0.3245, 0.6991]], "relaxed_in": "r²SCAN+rVV10", "starting_structure": "a calculated one from the Alexandria database"}, "values": {"magnetic_order": "ferromagnetic", "kind_of_order_is_decided_in_this_method": false, "net_moment_μB_per_formula_unit": 4.0, "magnetisation_T": 0.12, "site_moments_μB": {"Pa": 0.89, "Ti": 1.32, "Te1": -0.05, "Te2": -0.04}, "spin_polarisation_at_fermi_level_percent": 100, "whole_band_gap_of_the_insulating_spin_eV": 1.59, "with_spin_orbit": {"sizes_of_spin_moments_μB": {"Pa": 0.74, "Ti": 1.35}, "net_spin_moment_μB_per_formula_unit": 3.93}, "without_it_on_the_same_k_points": {"sizes_of_spin_moments_μB": {"Pa": 0.89, "Ti": 1.32}, "net_spin_moment_μB_per_formula_unit": 4.0}, "list_of_orders": [{"order": "spins opposed in none of the Ti–Ti pairs at 4.08 Å, none of the Pa–Ti pairs at 4.22 Å, none at 4.36 Å and all at 8.46 Å", "energy_meV_per_magnetic_atom": -0.2}, {"order": "parallel spins", "energy_meV_per_magnetic_atom": 0}, {"order": "spins opposed in none of the Ti–Ti pairs at 4.08 Å, none of the Pa–Ti pairs at 4.22 Å, all at 4.36 Å and all at 8.46 Å", "energy_meV_per_magnetic_atom": 6.4}, {"order": "spins opposed in all of the Ti–Ti pairs at 4.08 Å, half of the Pa–Ti pairs at 4.22 Å, none at 4.36 Å and half at 8.46 Å (0.5 μB on Pa)", "energy_meV_per_magnetic_atom": 24}]}, "ground_state": {"method": "r²SCAN+rVV10", "program": "dft", "energy_above_hull_meV_per_atom": 28}, "notes_on_the_results": {"notes": ["By their coarse meshes of k-points, the list's energies can be several meV off.", "The moments on protactinium are the spins alone, without the orbital moment, which opposes the spin and is usually as large or larger. The real moments on protactinium, and their order, may be quite different, and in many such metals they vanish.", "The magnetic order is undecided, since the lowest states are too close to rank with confidence. One of them has opposed spins and no net moment, and the values are for another.", "No state is clearly lower than this one, of those found from 14 collinear starts. The list's distances and energies, per Pa or Ti atom, are from rougher runs with fewer k-points, on the structure relaxed from parallel spins. With the full k-points, and relaxed only where that promised a gain, the best other state lies 0.2 meV per Pa or Ti atom lower. That is so slight that parallel spins are shown by convention. The list leaves out further states, from +7.1 up.", "It is a half-metal, with its gap in the minority spin. DFT can miss strong correlation in the 5f bands of protactinium, so the real states at the Fermi level may be quite different."]}}